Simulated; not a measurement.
{"formula": "PbWF5", "space_group": "C2/c", "property": "relaxed structure and formation energy", "method": {"name": "r²SCAN+U (U = 3 eV on W)", "program": "dft", "known_error": "On oxides and halides with a U in our tests, it missed measured formation enthalpies by 0.03 eV per atom and volumes by 1% on average. Its competing phases and elements may have used any of our builds. Put on one zero, their energies agreed within 0.13 meV per atom in nine of ten, but about one magnetic run in fifty ended in another state."}, "notes": ["The values with spin–orbit coupling rest on a further run, with no atom moved and the spins started along c. All the others leave it out. Without spin–orbit coupling, the formation energy of a compound of Pb or Bi is probably too low.", "The hull is built from a list of measured and predicted phases of these elements, in the same method. Most of those were relaxed by a learned potential and then loosely by DFT, which in a few left the potential's cell as it was.", "The energies of the metals with a U, and of O₂, F₂ and Cl₂, each have a shift that is fitted to measured formation enthalpies.", "In our tests on fluorides of Cr and Co, the method favoured the metal's higher valence by about 0.2 eV per metal atom, which bears on the energy above the hull.", "A label such as F1 counts that element's sites, in the structure's order.", "The formation energy is relative to fcc Pb, W's fitted energy and F₂'s fitted energy.", "Our list of phases has no other structure of this formula, so none was compared.", "Its gap is called direct or indirect in the zone of the magnetic cell, which is twice as large as the crystal's primitive cell and folds its bands.", "The formation energy isn't corrected for spin–orbit coupling.", "The gap in r²SCAN+U may be too narrow, but a U on Mo or W can also open a gap in a crystal that is really a metal.", "The magnetic orders were compared without spin–orbit coupling, which is strong on W, and can change which is lowest.", "r²SCAN+U can choose the wrong magnetic order, or give one to a crystal that really has none."], "structure": {"cell": {"a": 9.264, "b": 7.078, "c": 8.09, "beta": 111.21}, "sites": [["Pb", "4e", 0, 0.4728, 0.25], ["W", "4a", 0, 0, 0], ["F", "4e", 0, 0.0823, 0.25], ["F", "8f", 0.0278, 0.29, 0.5473], ["F", "8f", 0.2342, 0.0464, 0.1005]], "relaxed_in": "r²SCAN+U (U = 3 eV on W)", "before_relaxation": {"source": "a calculated one from the Alexandria database", "space_group": "C2/c", "cell": {"a": 9.819, "b": 7.223, "c": 8.272, "beta": 114.28}, "sites": [["Pb", "4e", 0, 0.4705, 0.25], ["W", "4a", 0, 0, 0], ["F", "4e", 0, 0.0783, 0.25], ["F", "8f", 0.0019, 0.2922, 0.5366], ["F", "8f", 0.2338, 0.0023, 0.1148]]}}, "values": {"formation_energy_eV_per_atom": -2.5, "energy_above_hull_meV_per_atom": 26, "band_gap_eV": 2.9, "gap_is_direct": false, "least_direct_gap_eV": 2.91, "density_g_per_cm3": 6.53, "volume_Å3_per_atom": 17.66, "magnetic_order": "antiferromagnetic", "kind_of_order_is_decided_in_this_method": true, "net_moment_μB_per_formula_unit": 0.0, "band_gap_with_spin_orbit_eV": 2.52, "dimensions_of_bonding": 3, "is_polar": false, "nearest_neighbours_Å": {"W–F": 2.05, "Pb–F": 2.38}, "neighbours": {"Pb": "7 F at 2.38 to 2.76 Å", "W": "6 F (2 at 2.05, 2 at 2.09 and 2 at 2.10 Å) [WF₆ octahedron, angles 82 to 98°]", "F1": "2 W at 2.10 Å (148° apart) and 1 Pb at 2.76 Å", "F2": "1 W at 2.09 Å and 2 Pb at 2.42 and 2.66 Å", "F3": "1 W at 2.05 Å and 1 Pb at 2.38 Å (W–F–Pb 157°)"}, "shortest_distances_of_other_pairs_Å": {"Pb–W": 3.91}, "lowest_mixture_of_other_formulas": [{"formula": "WF3", "space_group": "R-3c", "share_of_atoms": 0.571, "formation_energy_eV_per_atom": -2.493, "structure_is_from": "our own calculations"}, {"formula": "PbF2", "space_group": "Fm-3m", "share_of_atoms": 0.429, "formation_energy_eV_per_atom": -2.571, "structure_is_from": "the Materials Project"}], "energy_above_that_mixture_meV_per_atom": 26}, "notes_on_the_results": {"notes": ["DFT reaches this structure both by itself and after a learned potential has taken the relaxation's first steps. No distortion of lower symmetry was looked for, except any that an order of spins or orbitals brings, so the crystal may be unstable against one.", "Through its 7 F, Pb shares edges with 2 Pb and 2 W, and corners with 4 W. Through its 6 F, W shares edges with 2 Pb, and corners with 4 Pb and 2 W (W–F–W 148°).", "Occupations of the d shells' natural orbitals, out of 1 for each spin, with U = 3 eV on W: W, majority 0.99 × 2, 0.98, 0.23, 0.19 and minority 0.20, 0.18, 0.09, 0.08, 0.07."]}, "run_times": {"relaxation_and_ground_state": ["The learned potential PET-MAD, first guess at the structure, which DFT may not use (14 atoms): 13 s on 4 vCPUs (AMD EPYC).", "r²SCAN+U single point, 12 runs: from 4 s (14 atoms, 30 k-points, light settings) to 12 s (28 atoms, 15 k-points, spin-polarised, light settings) on 4 vCPUs (AMD EPYC), summing to 93 s.", "r²SCAN+U single point, 4 runs (spin-polarised): from 5 s (28 atoms, 18 k-points, light settings) to 17 s (28 atoms, 96 k-points) on 16 vCPUs (AMD EPYC), summing to 37 s.", "r²SCAN+U relaxation, 3 runs (14 atoms, spin-polarised): from 6 s (30 k-points, 5 steps) to 16 s (45 k-points, 12 steps) on 16 vCPUs (AMD EPYC), summing to 32 s.", "r²SCAN+U single point with band energies, 3 runs (28 atoms, spin-polarised): from 7 s (16 k-points, bands at 13 k-points) to 35 s (96 k-points, bands at 110 k-points) on 16 vCPUs (AMD EPYC), summing to 72 s.", "r²SCAN+U+SOC single point with band energies, 2 runs (28 atoms, 16 k-points): 25 s (bands at 13 k-points) and 27 s (with a search for the band edges over many further k-points) on 16 vCPUs (AMD EPYC).", "Together these used 59 vCPU-minutes."]}}